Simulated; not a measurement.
{"formula": "Ti4GeSi7", "space_group": "I2_12_12_1", "property": "dilute substitutional solute", "of": {"solute": "Ga"}, "method": {"name": "r²SCAN supercell, relaxed in a fixed cell and corrected for its strain", "program": "dft", "known_error": "In pure non-magnetic metals, plain r²SCAN missed 22 measured heats of solution by 0.13 eV on average and up to 0.5, 32 changes of volume by 0.6 Å³ and up to 3.8, with transition metals' the worst, and 18 bindings with a vacancy by 0.07 eV and up to 0.2, and all three heats at saturation were 0.3 to 0.7 eV too high; no compound was checked."}, "notes": ["No site between the atoms was calculated. Each relaxation kept its starting symmetry, so a lower form with less would have been missed. Zero-point motion and the entropy of vibrations are left out.", "An element's sites are numbered in the order in which the structure lists them."], "structure": {"cell": {"a": 8.28, "b": 8.553, "c": 9.618}, "sites": [["Ti", "4a", 0.2494, 0, 0.25], ["Ti", "4b", 0.25, 0.5006, 0], ["Ti", "4c", 0, 0.25, 0.3747], ["Ti", "4c", 0, 0.25, 0.8766], ["Ge", "4a", 0.5862, 0, 0.25], ["Si", "4a", 0.9164, 0, 0.25], ["Si", "8d", 0.0894, 0.0015, 0.0031], ["Si", "8d", 0.1624, 0.2509, 0.1257], ["Si", "8d", 0.1633, 0.2461, 0.6218]], "relaxed_in": "r²SCAN", "starting_structure": "an ordered model of a disordered alloy, made by putting other elements into a structure from the Materials Project or the Crystallography Open Database and relaxing it with the learned potential PET-OMat"}, "values": {"replaces": "Ge", "heat_of_solution_from_its_element_eV": 0.15, "chemical_potential_of_the_replaced_atom_for_that_heat_from_its_element_eV": 0.0, "heat_of_solution_at_saturation_eV": 0.15, "change_of_volume_Å3_per_solute_atom": 0.9}, "ground_state": {"method": "r²SCAN", "program": "dft", "energy_above_hull_meV_per_atom": 45, "magnetic_order": "none"}, "notes_on_the_results": {"notes": ["One atom of Ga took the place of one of Ge or Si or Ti in a supercell of 96 atoms that repeats every 11.9 Å, and the atoms were relaxed in the fixed cell. Each of nine unlike sites was calculated.", "Its heat of solution on Ge is 0.15 eV, counted from α-Ga (space group Cmce). That is for the growth of the host that favours the solute most, with a chemical potential, counted from the element at 0 K, of 0.00 eV for Ge, in equilibrium with solid TiSi₂ from the Materials Project and solid TiSi from the Materials Project. It would be 0.34 eV on Si4, 0.36 eV on Si1, 0.37 eV on Si3, 0.37 eV on Si2, 2.42 eV on Ti2, 2.47 eV on Ti4, 2.67 eV on Ti3 and 2.71 eV on Ti1, in the growth that favours each. None of the compounds of Ga that were calculated would form first in that growth, so the heat at saturation is the same. The higher that is, the less dissolves. The host lies 45 meV per atom above its competing phases, which set the chemical potentials. Its own atoms' are on average that much higher, and one element's may be several times that, which would shift the heats.", "Relaxing moves the nearest atoms: 5 Ti by 0.03 Å outwards on average; 5 Si by 0.03 Å inwards on average. By the cell's stress and the host's bulk modulus, each atom of Ga would swell the crystal by 0.9 Å³, or 6% of a mean atom's volume. No moment was put on the solute."]}, "run_times": {"this_property": ["Choice of a supercell: 1 s on 16 vCPUs (AMD EPYC).", "r²SCAN single point (24 atoms, 500 k-points): 2.1 min on 4 vCPUs (Intel Xeon 6975P-C).", "r²SCAN single point, 2 runs (24 atoms, 500 k-points): 4 s each on one H100 GPU.", "r²SCAN single point, 18 runs (96 atoms): from 92 s (16 k-points, spin-polarised) to 15 min (5×5×5 k-mesh) on 16 vCPUs (AMD EPYC), summing to 82 min.", "r²SCAN relaxation in a fixed cell, 18 runs (96 atoms, 16 k-points): from 64 s (4 steps) to 2.0 min (6 steps) on 16 vCPUs (AMD EPYC), summing to 27 min.", "Together these used 29 vCPU-hours and 8 s of an H100.", "Its runs, timed or not, include those on the perfect crystal, but not any shared ones behind its elements' energies and its competing phases."]}}